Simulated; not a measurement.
{"about": "The threshold displacement energy is the least kinetic energy that one atom of a crystal has to be given for a defect to be left behind. It decides which ions and electrons damage the crystal in plasma etching, ion implantation and electron microscopy, and it depends strongly on the direction of the kick.", "case": "Te, bonded to 6 Sb, in Sb2Te3 (tetradymite structure), kicked in one direction (random direction 6, along [0.61 −1 0.39 −0.08], 37° from pointing at a bonded neighbour)", "series": ["Displacing Te, bonded to 6 Sb, in Sb2Te3 (tetradymite structure), as the kick's direction (indexed in hexagonal axes) changes", "Displacing an atom X, bonded to 6 A, in crystals A2X3 of the tetradymite structure, with the kick's direction fixed (random direction 6, along [0.61 −1 0.39 −0.08], 37° from pointing at a bonded neighbour), as the crystal changes"], "method": "Born–Oppenheimer molecular dynamics in r²SCAN, in VASP (plane waves to 300 eV, the PAW files Sb, Te, one mean-value k-point, no spin, and Gaussian smearing of 0.1 eV), in a cell of 140 atoms at the lattice constants of r²SCAN+rVV10. One atom of the relaxed crystal is given the kick, and our own velocity Verlet integrator moves the atoms on VASP's forces. Friction on the half of the atoms that lie farthest from the kick stands in for the rest of the crystal. A trajectory ends once every atom is back on a site of its own element, though not necessarily its first one, or once the damage has stopped changing. What is left is then relaxed, and counts as damage if an atom is still out of place and the cell lies over 0.5 eV above the perfect one. The kick is raised in strides of 20%, or more while no atom gets far, and the first stride that leaves damage is halved. Where an atom first went over 1.8 bonds and came back, at under two thirds of the threshold, the kicks 9.5% on either side are tried too. This is the bulk crystal, in which the next layer stops an atom that would leave a monolayer.", "limits": "The nuclei are classical and start at rest, with no thermal or zero-point motion, which would blur the threshold. The electrons stay in their lowest state without spin, so excited states and doping play no part. The cell as a whole is neutral, though a vacancy and an interstitial in it can take opposite charges. Damage counts as lasting if it's still there at the end, however small the barrier to its healing, so much of it may not survive at room temperature. A stronger kick doesn't always leave more damage, and a narrow window of damage can be missed between the kicks that were tried, or below them.", "tests_of_the_method": "The cell's size, the friction and the rules for ending a trajectory were tested without DFT, on 180 thresholds in eight classical models of Si, diamond, SiC, GaN, CdTe, quartz and MgO, against longer runs in cells of about 4,000 atoms with no friction, and with the damage relaxed in both. Of the thresholds for any damage, 60% were the same and 86% within 20%, but 8% differed by over a factor of 1.5, and those for a vacancy and an interstitial did about as well. In the same models a search in steps of 9.5% found a lower window of damage in a tenth of the cases, a median 30% lower. The PAW files' errors at short range are from two free atoms' energy in r²SCAN, in VASP at 400 eV, less that with all electrons, in PySCF. Of 24 relaxed vacancy–interstitial pairs that were drawn at random (in Al2O3, AlN, GaAs, Ge, MgO, Si3N4, SiC, SiGe, SiO2), and run for 0.5 ps at about 250 K, 24 lasted. ", "lab_check": "In crystals of this sort these thresholds haven't been checked against measurements. In oxides, the same method's least thresholds for O came out 60% and 72% under two measured ones.", "crystal_in_r²SCAN": {"name": "Sb2Te3 (tetradymite structure)", "axes_in_which_directions_are_indexed_Å": {"a": [4.286, 0.0, 0.0], "b": [-2.143, 3.712, 0.0], "c": [0.0, 0.0, 31.085]}, "volume_per_atom_Å³": 32.96, "masses_Da": {"Sb": 121.76, "Te": 127.6}, "shortest_distance_between_the_supercell's_images_Å": 17.2, "the_struck_atom's_bonds_Å": {"Sb": [3.16, 3.16, 3.17, 3.17, 3.17, 3.18]}, "note": "The cell, and so its axes and volume, are r²SCAN+rVV10's.", "the_struck_atom's_Bader_charge": -0.49, "mean_Bader_charges": {"Sb": 0.59, "Te": -0.39}}, "direction": {"name": "random direction 6, along [0.61 −1 0.39 −0.08], 37° from pointing at a bonded neighbour", "unit_vector": [0.568, -0.745, -0.35], "atoms_near_its_line": [{"element": "Sb", "ahead_Å": 1.0, "aside_Å": 3.02}, {"element": "Sb", "ahead_Å": 1.44, "aside_Å": 2.81}, {"element": "Sb", "ahead_Å": 2.54, "aside_Å": 1.9}, {"element": "Te", "ahead_Å": 3.43, "aside_Å": 2.82}, {"element": "Te", "ahead_Å": 3.98, "aside_Å": 1.58}, {"element": "Sb", "ahead_Å": 4.97, "aside_Å": 1.93}]}, "threshold_displacement_energy_in_r²SCAN": {"for_any_lasting_damage": {"eV": 19.7, "between_eV": [18.8, 20.6]}, "for_a_vacancy_and_an_interstitial": {"eV": 19.7, "between_eV": [18.8, 20.6]}, "about": "Each is the middle of the two kicks that it lies between. The second needs an empty site: one that is left over when as many sites as possible are each given an atom of their own, within 0.8 of their shortest bond, or 0.65 for an atom of another element that has a nearer site. The second is usually sought up to three times the first, or 153 eV. The first also counts switched bonds and swapped atoms, if they cost over 0.5 eV. Either counts damage among any of the crystal's elements, and not only the struck one."}, "kicks_tried_in_r²SCAN": [{"kick_eV": 6.91, "outcome": "no damage: the crystal healed", "farthest_move_of_the_struck_atom_Å": 1.95, "most_kinetic_energy_of_another_atom_eV": 1.2, "fs": 315, "steps": 50, "drift_in_energy_as_percent_of_the_kick": -0.2}, {"kick_eV": 9.95, "outcome": "no damage: the crystal healed", "farthest_move_of_the_struck_atom_Å": 2.56, "most_kinetic_energy_of_another_atom_eV": 1.8, "fs": 393, "steps": 64, "drift_in_energy_as_percent_of_the_kick": -0.3}, {"kick_eV": 11.9, "outcome": "no damage: the crystal healed", "farthest_move_of_the_struck_atom_Å": 2.89, "most_kinetic_energy_of_another_atom_eV": 2.1, "fs": 536, "steps": 87, "drift_in_energy_as_percent_of_the_kick": -0.5}, {"kick_eV": 14.3, "outcome": "no damage: the crystal healed", "farthest_move_of_the_struck_atom_Å": 3.29, "most_kinetic_energy_of_another_atom_eV": 2.4, "fs": 797, "steps": 122, "drift_in_energy_as_percent_of_the_kick": 2.7}, {"kick_eV": 17.2, "outcome": "no damage: the crystal healed", "farthest_move_of_the_struck_atom_Å": 3.81, "most_kinetic_energy_of_another_atom_eV": 2.8, "fs": 1023, "steps": 159, "drift_in_energy_as_percent_of_the_kick": -0.2}, {"kick_eV": 18.8, "outcome": "no damage: the crystal healed", "farthest_move_of_the_struck_atom_Å": 3.99, "most_kinetic_energy_of_another_atom_eV": 3.1, "fs": 1208, "steps": 185, "drift_in_energy_as_percent_of_the_kick": 0.1}, {"kick_eV": 20.6, "outcome": "damage (empty sites: 2 Sb; atoms between sites or sharing one: 2 Sb)", "farthest_move_of_the_struck_atom_Å": 4.16, "most_kinetic_energy_of_another_atom_eV": 3.7, "stored_energy_eV": 1.87, "fs": 1725, "steps": 254, "drift_in_energy_as_percent_of_the_kick": -0.7}], "course_of_the_weakest_damaging_kick_in_r²SCAN": {"kick_eV": 20.6, "columns": ["fs", "the struck atom's distance from its site, Å", "its kinetic energy, eV", "the cell's potential energy, eV"], "rows": [[7.03, 0.39, 20.27, 0.32], [11.11, 0.62, 19.76, 0.84], [17.35, 0.95, 18.39, 2.18], [23.87, 1.29, 16.2, 4.22], [35.93, 1.84, 12.06, 6.98], [52.87, 2.47, 8.45, 7.85], [78.21, 3.16, 3.84, 9.27], [117.59, 3.55, 0.23, 10.48], [179.64, 3.68, 0.42, 13.41], [262.14, 3.98, 0.6, 15.09], [397.14, 4.01, 0.15, 14.71], [592.14, 3.17, 0.85, 12.36], [884.64, 2.1, 0.34, 10.42], [1319.64, 0.4, 0.51, 8.19]], "highest_potential_energy": {"eV": 15.51, "as_percent_of_the_kick": 75, "fs": 299.6, "the_struck_atom's_distance_from_its_site_Å": 4.15}, "most_kinetic_energy_of_another_atom": {"element": "Te", "eV": 3.66, "fs": 82.9}, "closest_approaches_Å": {"Sb–Sb": 2.71, "Sb–Te": 2.23, "Te–Te": 2.3}, "error_of_the_PAW_files_for_two_free_atoms_that_close_as_percent_of_the_kick": {"Sb–Te": 0.0, "Te–Te": 0.0}}, "what_it_leaves_in_r²SCAN": {"kick_eV": 20.6, "the_struck_atom_ends": "on its own site, 0.1 Å from its start", "empty_sites": [{"element": "Sb", "from_the_struck_atom's_site_Å": 5.33}, {"element": "Sb", "from_the_struck_atom's_site_Å": 3.17}], "atoms_out_of_place": 2, "those_atoms": [{"atom": "another Sb (number 106)", "moved_Å": 2.59, "nearest_site": "Te", "from_that_site_Å": 2.54, "from_the_nearest_empty_site_or_its_periodic_image_Å": 2.59, "neighbours_Å": [["Te", 2.86], ["Te", 2.9], ["Te", 2.91], ["Te", 3.26], ["Te", 3.3], ["Te", 3.37]]}, {"atom": "another Sb (number 26)", "moved_Å": 2.58, "nearest_site": "Te", "from_that_site_Å": 2.56, "from_the_nearest_empty_site_or_its_periodic_image_Å": 2.58, "neighbours_Å": [["Te", 2.86], ["Te", 2.9], ["Te", 2.91], ["Te", 3.29], ["Te", 3.29], ["Te", 3.35]]}], "atoms_that_took_a_like_atom's_site": 0, "stored_energy_eV": 1.87, "stored_as_percent_of_the_kick": 9}, "energies_by_method": {"about": "Single points in VASP, without spin, on the r²SCAN structures from the kick of 20.6 eV, each less the perfect cell's energy in the same method. They show how far the methods agree on the energies behind the threshold, and aren't thresholds themselves.", "potential_energy_of_its_highest_frame": {"r²SCAN": {"eV": 15.52}, "PBEsol": {"eV": 13.68, "percent_over_r²SCAN": -11.8}, "RPBE": {"eV": 14.99, "percent_over_r²SCAN": -3.4}, "HSE06": {"eV": 14.25, "percent_over_r²SCAN": -8.2}, "with_other_settings": {"r²SCAN on four k-points": {"eV": 15.36, "percent_over_r²SCAN": -1.0}, "r²SCAN at 500 eV, with the PAW files Sb_d_GW, Te_GW": {"eV": 15.34, "percent_over_r²SCAN": -1.2}}, "the_methods_agree_on_its_sign": true}, "energy_stored_in_the_relaxed_damage": {"r²SCAN": {"eV": 1.87}, "PBEsol": {"eV": 1.71, "percent_over_r²SCAN": -8.9}, "RPBE": {"eV": 1.92, "percent_over_r²SCAN": 2.3}, "HSE06": {"eV": 1.58, "percent_over_r²SCAN": -15.5}, "with_other_settings": {"r²SCAN on four k-points": {"eV": 1.82, "percent_over_r²SCAN": -2.8}, "r²SCAN at 500 eV, with the PAW files Sb_d_GW, Te_GW": {"eV": 1.86, "percent_over_r²SCAN": -0.6}}, "the_methods_agree_on_its_sign": true}, "spin": "In r²SCAN, a start from parallel moments on the atoms around the damage finds no lower state with spin."}, "projectiles_from_r²SCAN's_threshold_for_any_damage": {"about": "The least energy with which each could hand a free atom of this element 19.7 eV, in one head-on collision. These aren't a real ion's thresholds: it loses energy on its way in and pushes on several atoms at once, but in a compound can hand on more by way of another element's atom.", "ions_eV": {"H": 633.0, "He": 167.0, "B": 68.4, "F": 43.7, "Ar": 27.1, "As": 21.1, "Xe": 19.7}, "electron_keV": 686.0}, "doubts": ["Some of these results are doubtful; see the notes after them."], "structures": {"about": "Lengths are in Å, positions are Cartesian, and atoms are counted from 0.", "primitive_cell": {"symbols": ["Sb", "Sb", "Te", "Te", "Te"], "cell": [[2.1429, 1.2372, 10.3616], [-2.1429, 1.2372, 10.3616], [0.0, -2.4744, 10.3616]], "positions": [[0.0, 0.0, 12.3389], [0.0, 0.0, 18.7458], [0.0, 0.0, 0.0], [0.0, 0.0, 6.6796], [0.0, 0.0, 24.4051]]}, "struck_atom_of_the_primitive_cell": 2, "supercell_in_primitive_vectors": [[-4, 1, 2], [0, 3, -4], [0, -4, 3]], "struck_atom_of_the_supercell": {"number": 2, "starts_at": [-2.142, -13.61, -20.718]}, "supercell_after_the_kick_of_20.6_eV": {"symbols": ["Sb", "Sb", "Te", "Te", "Te", "Sb", "Sb", "Te", "Te", "Te", "Sb", "Sb", "Te", "Te", "Te", "Sb", "Sb", "Te", "Te", "Te", "Sb", "Sb", "Te", "Te", "Te", "Sb", "Sb", "Te", "Te", "Te", "Sb", "Sb", "Te", "Te", "Te", "Sb", "Sb", "Te", "Te", "Te", "Sb", "Sb", "Te", "Te", "Te", "Sb", "Sb", "Te", "Te", "Te", "Sb", "Sb", "Te", "Te", "Te", "Sb", "Sb", "Te", "Te", "Te", "Sb", "Sb", "Te", "Te", "Te", "Sb", "Sb", "Te", "Te", "Te", "Sb", "Sb", "Te", "Te", "Te", "Sb", "Sb", "Te", "Te", "Te", "Sb", "Sb", "Te", "Te", "Te", "Sb", "Sb", "Te", "Te", "Te", "Sb", "Sb", "Te", "Te", "Te", "Sb", "Sb", "Te", "Te", "Te", "Sb", "Sb", "Te", "Te", "Te", "Sb", "Sb", "Te", "Te", "Te", "Sb", "Sb", "Te", "Te", "Te", "Sb", "Sb", "Te", "Te", "Te", "Sb", "Sb", "Te", "Te", "Te", "Sb", "Sb", "Te", "Te", "Te", "Sb", "Sb", "Te", "Te", "Te", "Sb", "Sb", "Te", "Te", "Te"], "cell": [[-10.7144, -8.6604, -10.3616], [-6.4286, 13.6091, -10.3616], [8.5715, -12.3719, -10.3616]], "positions": [[-2.15, -13.57, -8.46], [-2.13, -13.42, -1.81], [-2.13, -13.64, -20.67], [-2.16, -13.61, -14.06], [-2.14, -13.61, 3.69], [-4.28, -9.85, -8.29], [-4.28, -9.88, -1.99], [-4.28, -9.9, -20.72], [-4.28, -9.89, -14.02], [-4.3, -9.88, 3.71], [-6.52, -6.13, -8.42], [-6.43, -6.19, -1.95], [-6.44, -6.21, -20.75], [-6.41, -6.47, -14.09], [-6.43, -6.17, 3.63], [-6.41, -8.71, 1.98], [-6.36, -8.67, 8.48], [-6.42, -8.66, -10.32], [-6.43, -8.67, -3.69], [-6.39, -8.68, 14.08], [-8.57, -2.47, -8.3], [-8.58, -2.46, -2.02], [-8.57, -2.47, -20.77], [-8.56, -2.78, -13.16], [-8.59, -2.47, 3.62], [-8.54, -4.93, 1.84], [-8.65, -4.94, 5.81], [-8.56, -4.96, -10.21], [-8.58, -4.96, -3.69], [-8.56, -4.96, 14.09], [-10.71, 1.12, -8.46], [-10.7, 1.22, -1.99], [-10.71, 1.24, -20.74], [-10.67, 1.22, -14.0], [-10.7, 1.21, 3.71], [-2.26, -6.17, -8.44], [-2.17, -6.15, -1.96], [-2.15, -6.19, -20.73], [-2.16, -6.18, -14.01], [-2.15, -6.12, 3.71], [-2.16, -8.61, 2.15], [-2.14, -8.69, 8.41], [-2.13, -8.69, -10.36], [-2.14, -8.65, -3.68], [-2.12, -8.68, 14.06], [-4.3, -2.49, -8.36], [-4.28, -2.47, -2.03], [-4.28, -2.46, -20.75], [-4.09, -2.34, -14.04], [-4.27, -2.46, 3.65], [-4.26, -4.9, 1.93], [-4.29, -5.04, 8.46], [-4.34, -4.94, -10.34], [-4.3, -4.96, -3.68], [-4.29, -4.99, 14.04], [-6.41, 1.12, -8.45], [-6.43, 1.23, -2.0], [-6.42, 1.24, -20.74], [-6.44, 1.24, -13.98], [-6.4, 1.23, 3.69], [-6.4, -1.16, 1.98], [-6.47, -1.2, 8.5], [-6.43, -1.27, -10.29], [-6.44, -1.23, -3.72], [-6.41, -1.25, 14.04], [-8.54, 2.47, 2.09], [-8.57, 2.52, 8.37], [-8.57, 2.52, -10.34], [-8.57, 2.46, -3.7], [-8.58, 2.51, 14.09], [2.04, -8.62, 2.01], [2.14, -8.72, 8.49], [2.14, -8.69, -10.37], [2.14, -8.64, -3.68], [2.17, -8.69, 14.04], [-0.02, -2.54, -8.39], [-0.02, -2.44, -2.0], [-0.03, -2.46, -20.75], [-0.02, -2.51, -14.01], [0.01, -2.47, 3.71], [-0.01, -4.9, 1.97], [0.0, -5.04, 8.34], [0.02, -5.0, -10.39], [-0.02, -4.93, -3.67], [0.0, -4.98, 14.05], [-2.14, 1.18, -8.43], [-2.16, 1.28, -1.91], [-2.15, 1.22, -20.72], [-2.18, 1.22, -13.99], [-2.16, 1.22, 3.7], [-2.14, -1.19, 2.03], [-2.16, -1.27, 8.37], [-2.15, -1.25, -10.33], [-2.15, -1.21, -3.68], [-2.13, -1.34, 13.98], [-4.14, 2.5, 1.91], [-4.28, 2.47, 8.37], [-4.29, 2.5, -10.33], [-4.28, 2.47, -3.67], [-4.29, 2.48, 13.98], [-6.43, 6.13, 2.03], [-6.47, 6.2, 8.39], [-6.46, 6.2, -10.35], [-6.42, 6.15, -3.66], [-6.47, 6.26, 14.01], [6.38, -8.63, 1.84], [6.53, -8.64, 5.79], [6.5, -8.65, -10.37], [6.41, -8.67, -3.69], [6.42, -8.67, 14.08], [4.23, -4.89, 1.92], [4.32, -4.97, 8.46], [4.29, -4.99, -10.38], [4.26, -4.94, -3.68], [4.3, -4.97, 14.04], [2.14, -1.2, 2.03], [2.16, -1.27, 8.35], [2.14, -1.27, -10.35], [2.14, -1.19, -3.61], [2.15, -1.33, 13.99], [0.1, 2.52, 1.95], [0.0, 2.45, 8.35], [0.0, 2.45, -10.38], [0.0, 2.19, -3.72], [0.0, 2.46, 13.95], [-0.01, -0.16, 12.23], [0.04, 0.04, 18.91], [0.02, 0.0, 0.02], [-0.02, -0.04, 6.67], [0.01, 0.0, 24.45], [-2.13, 6.19, 1.99], [-2.17, 6.2, 8.39], [-2.17, 6.21, -10.37], [-2.34, 6.28, -3.7], [-2.14, 6.2, 13.97], [-4.29, 9.85, 1.97], [-4.29, 9.9, 8.37], [-4.31, 9.92, -10.35], [-4.25, 9.87, -3.66], [-4.28, 9.9, 14.06]]}}, "notes_on_the_results": {"doubts": ["At 20.6 eV an atom ends 0.87 bonds from its own site, close to where that site would count as empty or not, so the threshold for a vacancy may rest on our choice of that limit."]}, "run_times": ["r²SCAN+rVV10 relaxation of the crystal's own cell in VASP (5 atoms): 5,179 s on 16 vCPUs (AMD EPYC).", "r²SCAN relaxation in VASP (140 atoms): 598 s on 32 vCPUs (AMD EPYC).", "a leg of a r²SCAN trajectory in VASP, 15 runs (140 atoms): 603 to 3,797 s each on 32 vCPUs (AMD EPYC).", "r²SCAN relaxation after a trajectory, in VASP (140 atoms): 2,804 s on 32 vCPUs (AMD EPYC).", "single points in VASP (r²SCAN, PBEsol, RPBE), 3 runs (140 atoms): 188 to 306 s each on 32 vCPUs (AMD EPYC, Intel Xeon).", "single point in VASP (r²SCAN), 7 runs (140 atoms): 349 to 11,670 s each on 32 vCPUs (AMD EPYC, Intel Xeon).", "single points in VASP (r²SCAN, HSE06), 3 runs (140 atoms): 3,705 to 4,995 s each on 32 vCPUs (AMD EPYC).", "r²SCAN single point in VASP, with Bader's charges by critic2 (140 atoms): 302 s on 32 vCPUs (Intel Xeon)."]}